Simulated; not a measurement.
{"material": "Au(001) on HfO₂(101) (tetragonal zirconia structure)", "family": "metal films on oxides and halides", "design": {"metal": "Au(001)", "substrate": "t-HfO2(101)"}, "interface": "Au(001) on HfO₂(101) (tetragonal zirconia structure)", "metal_structure": "fcc", "model": "A clean film on a clean face, at 0 K. It is strained to a common cell with at least six of its atoms to a layer, and never to a smaller one or a multiple of that, even where the two lattices match, so it usually meets the face at many different sites. The work of adhesion is the work to part them, or twice the metal's surface energy if that is less. The contact angle follows from it by the Young–Dupré equation.", "method": "r²SCAN+rVV10 with PAW at 450 eV, in the DFT code. The learned potential PET-MAD searched for the face's reconstruction and the film's placing, and DFT relaxed the lowest that it found, with the ceramic's lower half held and the film's outer layers rigid. There is no dipole correction. Each material's crystal and surface energy, and an insulator's band edges, were calculated once beforehand, and aren't among this design's timed runs.", "check_against_measurements": {"summary": "The work of adhesion was compared with published wetting, mostly read at second hand (Harding 1970, Ogino 1973, Li 1992, Gladkikh 2015, and others). Nearly all is of liquid drops, whose works were divided by 0.78, the median ratio of the liquids' measured tensions to the calculated surface energies. On 46 pairs, changes were 0.73 J/m² off, against 0.84 for predicting none, but changes of substrate alone were no better than predicting none, and Fe, Co and Ni on silica came out about 1 J/m² too low. So the least change is supported only for a change of metal. A single contact angle, fitted to all pairs, does better, at 0.60. Pairs that reacted in the laboratory were left out, though some are allowed here, such as Ti on MgO. The angle was not scored, and the height and the barrier are unchecked. Three pairs that were found later, on Y₂O₃ and BaTiO₃, were missed by 0.4 to 0.6 J/m², and leave those figures nearly as they are. Only 16 of the listed crystals were compared, so the rest are unchecked, as are films of Sb, Bi and compounds.", "properties": {"work of adhesion": {"bar": "missed, with an error in a change of 0.73 J/m² where at most 0.45 was allowed, and 73% of signs right where 80% were needed", "least_change_taken_as_resolved": "0.8 J/m²"}}, "failed": {"a work of adhesion's change between two substrates": "an error in a change of 0.68 J/m², against a bar of 0.45 and 0.60 for predicting no change"}}, "known_limit": "The work to part is the strained film's, while the metal's surface energy is the unstrained one. The contact angle, the cap on the work of adhesion and any interface energy therefore mix the two, and may be biased where the strain changes the film's area by over 5%, as it does in this cell. The size of that bias wasn't calculated.", "work_of_adhesion_J_per_m2": 0.81, "work_to_part_J_per_m2": 0.81, "work_to_part_before_sides_relax_J_per_m2": 0.94, "work_to_part_by_PET_MAD_J_per_m2": 0.38, "given_back_as_sides_relax_J_per_m2": {"film": 0.02, "ceramic": 0.1}, "contact_angle_degrees": 115, "metal_surface_energy_J_per_m2": 1.39, "ceramic_surface_energy_mean_of_both_faces_J_per_m2": 1.57, "first_layer_above_highest_ceramic_atom_angstrom": 2.06, "first_layer_to_nearest_ceramic_atom": {"Au–O": {"least_angstrom": 2.34, "mean_angstrom": 2.67, "film_atoms": 15, "film_atoms_near_the_least": 9, "near_means_within_angstrom": 0.35}, "Au–Hf": {"least_angstrom": 2.97, "mean_angstrom": 3.31, "film_atoms": 15, "film_atoms_near_the_least": 8, "near_means_within_angstrom": 0.35}}, "in_the_top_angstrom_of_a_cell_of_the_bare_face": "2 O and 2 Hf", "area_angstrom2": 134.6, "film_principal_strains": [0.0444, 0.0219], "angle_as_laid_between_film_shortest_in_plane_bond_and_face_shortest_repeat_degrees": 44.4, "k_mesh": [3, 3, 1], "electron_barrier_with_HSE06_edges_eV": 2.69, "ceramic_HSE06_gap_on_its_mesh_eV": 6.36, "barrier_range_over_the_middle_atoms_eV": 0.47, "barrier_definition": "The bulk's HSE06 conduction edge, lined up on the electrostatic potential at the slab's middle atoms, less the slab's r²SCAN+rVV10 Fermi level. The range is the span of those atoms' line-ups. That span is between single sites of a thin, relaxed slab, and isn't the mean's error. In 173 test designs the innermost atoms alone moved the mean by at most about 0.25 eV.", "bulk_HSE06_and_r2SCAN_edges_seconds_on_16_CPUs": 11, "structure_relaxed_by_PET_MAD": {"cell_angstrom": [[-6.285, 10.706, 0.0], [-6.285, -10.706, 0.0], [0.0, 0.0, 26.864]], "elements": ["O", "O", "O", "O", "O", "O", "O", "O", "O", "O", "O", "O", "Hf", "Hf", "Hf", "Hf", "Hf", "Hf", "Hf", "Hf", "Hf", "Hf", "Hf", "Hf", "O", "O", "O", "O", "O", "O", "O", "O", "O", "O", "O", "O", "O", "O", "O", "O", "O", "O", "O", "O", "O", "O", "O", "O", "Hf", "Hf", "Hf", "Hf", "Hf", "Hf", "Hf", "Hf", "Hf", "Hf", "Hf", "Hf", "O", "O", "O", "O", "O", "O", "O", "O", "O", "O", "O", "O", "O", "O", "O", "O", "O", "O", "O", "O", "O", "O", "O", "O", "Hf", "Hf", "Hf", "Hf", "Hf", "Hf", "Hf", "Hf", "Hf", "Hf", "Hf", "Hf", "O", "O", "O", "O", "O", "O", "O", "O", "O", "O", "O", "O", "Au", "Au", "Au", "Au", "Au", "Au", "Au", "Au", "Au", "Au", "Au", "Au", "Au", "Au", "Au", "Au", "Au", "Au", "Au", "Au", "Au", "Au", "Au", "Au", "Au", "Au", "Au", "Au", "Au", "Au", "Au", "Au", "Au", "Au", "Au", "Au", "Au", "Au", "Au", "Au", "Au", "Au", "Au", "Au", "Au", "Au", "Au", "Au", "Au", "Au", "Au", "Au", "Au", "Au", "Au", "Au", "Au", "Au", "Au", "Au"], "positions_angstrom": [[-7.322, -5.54, 5.5], [-7.322, -1.971, 5.5], [-1.037, 1.598, 5.5], [-7.322, 1.598, 5.5], [-7.322, 5.166, 5.5], [-7.322, 8.735, 5.5], [-4.501, 3.524, 5.749], [-4.501, 7.093, 5.749], [-4.501, -0.045, 5.749], [-10.786, -0.045, 5.749], [-4.501, -7.182, 5.749], [-4.501, -3.613, 5.749], [-2.248, 3.631, 6.448], [-8.534, -3.506, 6.448], [-2.248, 0.063, 6.448], [-8.534, 0.063, 6.448], [-8.534, 3.631, 6.448], [-2.248, -3.506, 6.448], [-5.469, 5.288, 6.359], [-5.469, 8.856, 6.359], [-5.469, 1.719, 6.359], [-5.469, -8.986, 6.359], [-5.469, -5.418, 6.359], [-5.469, -1.849, 6.359], [-9.366, -5.347, 7.045], [-9.366, -1.778, 7.045], [-3.081, 1.79, 7.045], [-9.366, 1.79, 7.045], [-9.366, 5.359, 7.045], [-3.081, -1.778, 7.045], [-6.664, -7.262, 7.266], [-6.664, -3.693, 7.266], [-0.379, -0.125, 7.266], [-6.664, -0.125, 7.266], [-6.664, 3.444, 7.266], [-6.664, 7.013, 7.266], [-5.237, 5.236, 8.417], [-5.237, 8.805, 8.417], [-5.237, 1.667, 8.417], [-11.522, 1.667, 8.417], [-5.237, -5.47, 8.417], [-5.237, -1.901, 8.417], [-2.503, 3.569, 8.719], [-8.788, -3.569, 8.719], [-2.503, 0.0, 8.719], [-8.788, -0.0, 8.719], [-8.788, 3.569, 8.719], [-2.503, -3.569, 8.719], [-6.492, -7.137, 9.303], [-6.492, -3.569, 9.303], [-0.207, -0.0, 9.303], [-6.492, 0.0, 9.303], [-6.492, 3.569, 9.303], [-6.492, 7.137, 9.303], [-3.35, 5.353, 9.303], [-9.635, -1.784, 9.303], [-3.35, 1.784, 9.303], [-9.635, 1.784, 9.303], [-3.35, -5.353, 9.303], [-3.35, -1.784, 9.303], [-7.352, -5.364, 9.952], [-7.35, -1.798, 9.956], [-1.072, 1.78, 9.942], [-7.346, 1.768, 9.955], [-7.348, 5.337, 9.947], [-1.074, -1.798, 9.934], [-4.627, 3.487, 10.203], [-4.628, 7.054, 10.205], [-4.606, -0.089, 10.179], [-10.918, -0.106, 10.206], [-4.623, -7.242, 10.191], [-4.601, -3.676, 10.183], [-3.185, 5.307, 11.358], [-9.464, -1.861, 11.354], [-3.196, 1.723, 11.376], [-9.472, 1.676, 11.348], [-9.465, 5.224, 11.384], [-3.196, -1.862, 11.383], [-6.759, -7.156, 11.647], [-6.708, -3.593, 11.628], [-0.543, -0.016, 11.629], [-6.708, -0.025, 11.638], [-6.797, 3.549, 11.67], [-6.815, 7.127, 11.635], [-4.435, 3.551, 12.244], [-4.398, 7.114, 12.246], [-4.448, -0.025, 12.218], [-10.687, -0.048, 12.247], [-4.443, -7.203, 12.236], [-4.445, -3.622, 12.222], [-7.611, -5.361, 12.205], [-7.604, -1.803, 12.19], [-1.323, 1.781, 12.23], [-7.622, 1.758, 12.215], [-7.592, 5.368, 12.231], [-1.318, -1.78, 12.232], [-5.346, 5.342, 12.786], [-5.352, 8.888, 12.767], [-5.338, 1.765, 12.862], [-5.357, -8.988, 12.787], [-5.337, -5.406, 12.862], [-5.331, -1.827, 12.878], [-2.566, 3.571, 13.138], [-8.783, -3.603, 13.11], [-2.6, -0.049, 13.168], [-8.792, -0.111, 13.113], [-8.901, 3.328, 13.203], [-2.598, -3.693, 13.163], [-11.803, 13.223, 15.349], [-9.641, 11.014, 15.334], [-7.453, 8.872, 15.388], [-11.747, 17.477, 15.415], [-13.8, 11.063, 15.347], [-11.841, 8.863, 15.327], [-9.646, 6.725, 15.335], [-13.744, 15.403, 15.343], [-15.976, 8.871, 15.459], [-13.813, 6.666, 15.35], [-11.812, 4.535, 15.352], [-9.65, 2.48, 15.339], [-9.646, 15.265, 15.378], [-13.74, 2.352, 15.355], [-11.748, 0.266, 15.415], [-11.695, 15.28, 17.322], [-9.63, 13.113, 17.288], [-7.566, 11.009, 17.355], [-5.431, 8.877, 17.383], [-13.832, 13.183, 17.324], [-11.705, 11.014, 17.26], [-9.657, 8.872, 17.282], [-7.569, 6.741, 17.354], [-15.886, 11.068, 17.3], [-13.818, 8.874, 17.328], [-11.704, 6.735, 17.263], [-9.628, 4.624, 17.287], [-15.892, 6.694, 17.313], [-13.828, 4.563, 17.336], [-11.675, 2.468, 17.312], [-11.717, 13.158, 19.314], [-9.622, 11.017, 19.314], [-7.526, 8.876, 19.314], [-11.717, 17.44, 19.314], [-13.812, 11.017, 19.314], [-11.717, 8.876, 19.314], [-9.622, 6.735, 19.314], [-13.812, 15.299, 19.314], [-15.907, 8.876, 19.314], [-13.812, 6.735, 19.314], [-11.717, 4.594, 19.314], [-9.622, 2.452, 19.314], [-9.622, 15.299, 19.314], [-13.812, 2.452, 19.314], [-11.717, 0.311, 19.314], [-11.717, 15.299, 21.364], [-9.622, 13.158, 21.364], [-7.526, 11.017, 21.364], [-5.431, 8.876, 21.364], [-13.812, 13.158, 21.364], [-11.717, 11.017, 21.364], [-9.622, 8.876, 21.364], [-7.526, 6.735, 21.364], [-15.907, 11.017, 21.364], [-13.812, 8.876, 21.364], [-11.717, 6.735, 21.364], [-9.622, 4.594, 21.364], [-15.907, 6.735, 21.364], [-13.812, 4.594, 21.364], [-11.717, 2.452, 21.364]]}, "structure_relaxed_by_DFT": {"cell_angstrom": [[-6.285, 10.706, 0.0], [-6.285, -10.706, 0.0], [0.0, 0.0, 26.864]], "elements": ["O", "O", "O", "O", "O", "O", "O", "O", "O", "O", "O", "O", "Hf", "Hf", "Hf", "Hf", "Hf", "Hf", "Hf", "Hf", "Hf", "Hf", "Hf", "Hf", "O", "O", "O", "O", "O", "O", "O", "O", "O", "O", "O", "O", "O", "O", "O", "O", "O", "O", "O", "O", "O", "O", "O", "O", "Hf", "Hf", "Hf", "Hf", "Hf", "Hf", "Hf", "Hf", "Hf", "Hf", "Hf", "Hf", "O", "O", "O", "O", "O", "O", "O", "O", "O", "O", "O", "O", "O", "O", "O", "O", "O", "O", "O", "O", "O", "O", "O", "O", "Hf", "Hf", "Hf", "Hf", "Hf", "Hf", "Hf", "Hf", "Hf", "Hf", "Hf", "Hf", "O", "O", "O", "O", "O", "O", "O", "O", "O", "O", "O", "O", "Au", "Au", "Au", "Au", "Au", "Au", "Au", "Au", "Au", "Au", "Au", "Au", "Au", "Au", "Au", "Au", "Au", "Au", "Au", "Au", "Au", "Au", "Au", "Au", "Au", "Au", "Au", "Au", "Au", "Au", "Au", "Au", "Au", "Au", "Au", "Au", "Au", "Au", "Au", "Au", "Au", "Au", "Au", "Au", "Au", "Au", "Au", "Au", "Au", "Au", "Au", "Au", "Au", "Au", "Au", "Au", "Au", "Au", "Au", "Au"], "positions_angstrom": [[-7.322, -5.54, 5.5], [-7.322, -1.971, 5.5], [-1.037, 1.598, 5.5], [-7.322, 1.598, 5.5], [-7.322, 5.166, 5.5], [-7.322, 8.735, 5.5], [-4.501, 3.524, 5.749], [-4.501, 7.093, 5.749], [-4.501, -0.045, 5.749], [-10.786, -0.045, 5.749], [-4.501, -7.182, 5.749], [-4.501, -3.613, 5.749], [-2.248, 3.631, 6.448], [-8.534, -3.506, 6.448], [-2.248, 0.063, 6.448], [-8.534, 0.063, 6.448], [-8.534, 3.631, 6.448], [-2.248, -3.506, 6.448], [-5.469, 5.288, 6.359], [-5.469, 8.856, 6.359], [-5.469, 1.719, 6.359], [-5.469, -8.986, 6.359], [-5.469, -5.418, 6.359], [-5.469, -1.849, 6.359], [-9.366, -5.347, 7.045], [-9.366, -1.778, 7.045], [-3.081, 1.79, 7.045], [-9.366, 1.79, 7.045], [-9.366, 5.359, 7.045], [-3.081, -1.778, 7.045], [-6.664, -7.262, 7.266], [-6.664, -3.693, 7.266], [-0.379, -0.125, 7.266], [-6.664, -0.125, 7.266], [-6.664, 3.444, 7.266], [-6.664, 7.013, 7.266], [-5.237, 5.236, 8.417], [-5.237, 8.805, 8.417], [-5.237, 1.667, 8.417], [-11.522, 1.667, 8.417], [-5.237, -5.47, 8.417], [-5.237, -1.901, 8.417], [-2.503, 3.569, 8.719], [-8.788, -3.569, 8.719], [-2.503, 0.0, 8.719], [-8.788, 0.0, 8.719], [-8.788, 3.569, 8.719], [-2.503, -3.569, 8.719], [-6.492, -7.137, 9.303], [-6.492, -3.569, 9.303], [-0.207, 0.0, 9.303], [-6.492, 0.0, 9.303], [-6.492, 3.569, 9.303], [-6.492, 7.137, 9.303], [-3.35, 5.353, 9.303], [-9.635, -1.784, 9.303], [-3.35, 1.784, 9.303], [-9.635, 1.784, 9.303], [-3.35, -5.353, 9.303], [-3.35, -1.784, 9.303], [-7.353, -5.364, 9.918], [-7.352, -1.799, 9.925], [-1.079, 1.776, 9.89], [-7.349, 1.768, 9.914], [-7.358, 5.342, 9.891], [-1.091, -1.796, 9.865], [-4.626, 3.503, 10.191], [-4.62, 7.062, 10.187], [-4.597, -0.062, 10.17], [-10.913, -0.108, 10.19], [-4.622, -7.25, 10.182], [-4.593, -3.678, 10.175], [-3.17, 5.326, 11.34], [-9.452, -1.861, 11.334], [-3.177, 1.779, 11.373], [-9.453, 1.647, 11.328], [-9.445, 5.187, 11.376], [-3.191, -1.847, 11.366], [-6.794, -7.168, 11.618], [-6.714, -3.594, 11.597], [-0.567, -0.024, 11.583], [-6.723, -0.021, 11.602], [-6.842, 3.56, 11.629], [-6.832, 7.143, 11.578], [-4.416, 3.561, 12.231], [-4.38, 7.121, 12.229], [-4.444, -0.017, 12.203], [-10.667, -0.058, 12.232], [-4.431, -7.211, 12.225], [-4.446, -3.62, 12.208], [-7.605, -5.371, 12.209], [-7.596, -1.8, 12.176], [-1.305, 1.749, 12.254], [-7.613, 1.778, 12.218], [-7.574, 5.405, 12.244], [-1.321, -1.78, 12.264], [-5.358, 5.354, 12.706], [-5.354, 8.888, 12.698], [-5.35, 1.778, 12.797], [-5.363, -9.001, 12.715], [-5.344, -5.413, 12.797], [-5.338, -1.819, 12.821], [-2.577, 3.657, 13.146], [-8.774, -3.582, 13.086], [-2.599, -0.018, 13.113], [-8.787, -0.154, 13.1], [-8.924, 3.242, 13.201], [-2.594, -3.685, 13.097], [-11.825, 13.241, 15.255], [-9.657, 11.023, 15.294], [-7.443, 8.865, 15.23], [-11.756, 17.486, 15.269], [-13.785, 11.084, 15.251], [-11.837, 8.861, 15.278], [-9.662, 6.72, 15.291], [-13.738, 15.434, 15.192], [-16.031, 8.87, 15.356], [-13.795, 6.643, 15.249], [-11.826, 4.507, 15.266], [-9.738, 2.412, 15.274], [-9.71, 15.296, 15.274], [-13.745, 2.321, 15.223], [-11.771, 0.253, 15.281], [-11.724, 15.29, 17.201], [-9.635, 13.137, 17.153], [-7.568, 10.997, 17.224], [-5.461, 8.868, 17.258], [-13.863, 13.191, 17.18], [-11.727, 11.02, 17.158], [-9.641, 8.869, 17.159], [-7.565, 6.738, 17.22], [-15.905, 11.036, 17.175], [-13.857, 8.868, 17.186], [-11.724, 6.716, 17.162], [-9.617, 4.597, 17.138], [-15.909, 6.7, 17.171], [-13.862, 4.552, 17.192], [-11.721, 2.447, 17.208], [-11.733, 13.153, 19.113], [-9.638, 11.012, 19.113], [-7.542, 8.871, 19.113], [-11.733, 17.436, 19.113], [-13.828, 11.012, 19.113], [-11.733, 8.871, 19.113], [-9.638, 6.73, 19.113], [-13.828, 15.294, 19.113], [-15.923, 8.871, 19.113], [-13.828, 6.73, 19.113], [-11.733, 4.589, 19.113], [-9.638, 2.447, 19.113], [-9.638, 15.294, 19.113], [-13.828, 2.447, 19.113], [-11.733, 0.306, 19.113], [-11.733, 15.294, 21.163], [-9.638, 13.153, 21.163], [-7.542, 11.012, 21.163], [-5.447, 8.871, 21.163], [-13.828, 13.153, 21.163], [-11.733, 11.012, 21.163], [-9.638, 8.871, 21.163], [-7.542, 6.73, 21.163], [-15.923, 11.012, 21.163], [-13.828, 8.871, 21.163], [-11.733, 6.73, 21.163], [-9.638, 4.589, 21.163], [-15.923, 6.73, 21.163], [-13.828, 4.589, 21.163], [-11.733, 2.448, 21.163]]}, "run_times": ["search of a film's placings with PET-MAD (168 atoms): 91 s on 16 vCPUs (Intel Xeon).", "r²SCAN+rVV10 relaxation of a slab, 5 runs (60 to 168 atoms): 131 to 1,634 s each on 16 vCPUs (AMD EPYC, Intel Xeon).", "r²SCAN+rVV10 levels of a slab (168 atoms): 491 s on 16 vCPUs (Intel Xeon)."]}